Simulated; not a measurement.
{"formula": "Ba2MnN3", "space_group": "Cmce", "property": "altermagnetism and spin splitting", "method": {"name": "r²SCAN", "program": "dft", "known_error": "Its classing of a given order agreed with a second analysis for all 137 antiferromagnets in our tests, so it is as sure as the calculated order and structure."}, "notes": ["The remaining notes are on the crystal's structure and ground state.", "r²SCAN can choose the wrong magnetic order, or give one to a crystal that really has none."], "caution": "The crystal's structure or ground state is in some doubt; see the notes after the results.", "values": {"is_altermagnet": false, "largest_spin_moment_within_a_sphere_μB": 1.26, "best_other_order_less_best_altermagnet_meV_per_magnetic_atom": -3.3}, "structure": {"cell": {"a": 5.773, "b": 11.524, "c": 12.835}, "sites": [["Ba", "8f", 0, 0.0592, 0.1442], ["Ba", "8f", 0, 0.141, 0.5793], ["Mn", "8f", 0, 0.2433, 0.3314], ["N", "8e", 0.25, 0.2718, 0.25], ["N", "8f", 0, 0.0963, 0.3649], ["N", "8f", 0, 0.1684, 0.9408]], "relaxed_in": "r²SCAN", "starting_structure": "a calculated one from the Alexandria database"}, "ground_state": {"method": "r²SCAN", "program": "dft", "energy_above_hull_meV_per_atom": 0, "magnetic_order": "antiferromagnetic"}, "notes_on_the_results": {"notes": ["In the calculated order, spins are opposed in all of the Mn–Mn pairs at 3.56 Å. The real crystal's pattern can be another.", "It isn't an altermagnet, since an inversion takes one spin's atoms to the other's, which makes the two spins' bands the same at every k-point. Of the orders that were searched, the best altermagnet lies 3.3 meV per Mn higher. That compares the best order of each sort on the structure and k-points of the search's rougher runs, and so leaves out what each gains by relaxing.", "The remaining notes are on the crystal's structure and ground state.", "Without a U, the gap in r²SCAN of a compound with moments on an open d shell can be several times too narrow."]}}